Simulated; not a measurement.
{"formula": "IrPd2Al4", "space_group": "Cmmm", "property": "Bader charges", "method": {"name": "r²SCAN, with Bader's analysis of the density", "program": "our DFT code", "known_error": "In our tests on over 100 crystals, our DFT code's and VASP's mean charges of an element differed by 0.01 e in the median, and by about 0.3 e at most, in perchlorates, where our DFT code's match a calculation with all the electrons."}, "notes": ["Sites are numbered by element in the order of the structure's list, and are given only where an element's atoms differ by 0.05 e or more.", "A Bader charge is not an oxidation state: in a salt it's usually smaller, and in an alloy it also counts how the atoms share the space.", "Our own script averages the atoms' charges, and gives any maximum of the density on a bond between two like atoms of a non-metal or metalloid to those atoms.", "Electrons between the atoms, as in an electride, count as an atom's unless the density has a maximum there.", "The values leave out spin–orbit coupling."], "structure": {"cell": {"a": 5.996, "b": 8.424, "c": 4.219}, "sites": [["Ir", "2a", 0, 0, 0], ["Pd", "4j", 0, 0.2427, 0.5], ["Al", "4e", 0.25, 0.25, 0], ["Al", "4h", 0.2669, 0, 0.5]], "relaxed_in": "r²SCAN", "starting_structure": "a calculated one from the Alexandria database"}, "values": {"mean_charges_e": {"Ir": -3.46, "Pd": -2.14, "Al": 1.93}, "charges_of_unlike_sites_e": {"Al1": 1.96, "Al2": 1.91}, "mean_basin_volumes_Å3": {"Ir": 31.3, "Pd": 24.3, "Al": 6.7}}, "ground_state": {"method": "r²SCAN", "program": "our DFT code", "energy_above_hull_meV_per_atom": 63, "magnetic_order": "none"}, "run_times": {"this_property": ["Our DFT code, r²SCAN single point with Bader charges (7 atoms, 900 k-points): 29 s on 4 vCPUs (AMD EPYC)."]}}